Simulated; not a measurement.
{"formula": "SrYAuSe3", "space_group": "P2_1/m", "property": "Seebeck coefficient against doping and temperature", "of": {"carriers": "holes"}, "method": {"name": "Boltzmann equation at a constant relaxation time, on HSE06's bands with spin–orbit coupling, as our own script fitted them to its levels and r²SCAN's", "program": "The DFT code and BoltzTraP2 26.3.1", "known_error": "In our tests on 16 doped crystals with gaps under 1 eV in r²SCAN, it missed 66 measured coefficients by 20 μV/K in the median, and nine in ten by under 70. Our checks add no k-points between the lines that a note describes, so a value can occasionally be off by several times what they show, above all where many bands cross near an edge, as in a supercell."}, "notes": ["Each mass is that of one parabolic band with as many holes and the same conductivity or Seebeck coefficient. Those are of the holes alone, and count the undoped crystal's own among them.", "While one sign of carrier conducts, the coefficient depends on how the relaxation time changes with energy, and not on its length. The second set of values has scattering in proportion to the density of states, which in doped crystals missed measurements by more, nearly always falling short, and sometimes had the wrong sign.", "The highest power factor is sought among the dopings of 10¹⁷ to 10²¹ per cm³ that give the coefficient the carriers' own sign, and leave the Fermi level within 0.5 eV of the gap.", "Doping only moves the Fermi level in the static crystal's bands, which is crude at 10²¹ per cm³. Phonon drag and polarons are left out, and whether the crystal can be so doped or so heated isn't calculated."], "caution": "Some of these results are doubtful; see the notes after them.", "values": {"net_doping_per_cm3": [1e+18, 1e+19, 1e+20, 1e+21], "seebeck_coefficient_microvolt_per_K": {"300 K": [502, 307, 133, 14], "600 K": [588, 391, 199, 30], "900 K": [441, 428, 234, 48]}, "seebeck_coefficient_with_scattering_by_density_of_states_microvolt_per_K": {"300 K": [441, 248, 90, 28], "600 K": [540, 344, 160, 38], "900 K": [225, 391, 206, 47]}, "seebeck_coefficient_by_axis_microvolt_per_K": {"best conducting": {"300 K": [504, 309, 136, 17], "600 K": [593, 396, 204, 34], "900 K": [530, 435, 240, 50]}, "second": {"300 K": [500, 304, 125, -50], "600 K": [565, 367, 170, -45], "900 K": [18, 382, 193, -11]}, "third": {"300 K": [465, 268, 88, null], "600 K": [546, 349, 161, null], "900 K": [437, 404, 217, null]}}, "conductivity_over_relaxation_time_1e18_per_ohm_m_s": {"300 K": [0.045, 0.44, 3.9, 23], "600 K": [0.036, 0.36, 3.4, 21], "900 K": [0.039, 0.31, 3.0, 20]}, "conductivity_over_relaxation_time_by_axis_1e18_per_ohm_m_s": {"best conducting": {"300 K": [0.11, 1.1, 9.8, 64], "600 K": [0.092, 0.92, 8.7, 59], "900 K": [0.094, 0.81, 7.8, 55]}, "second": {"300 K": [0.02, 0.19, 1.7, 3.2], "600 K": [0.015, 0.14, 1.3, 3.1], "900 K": [0.02, 0.11, 0.97, 3.0]}, "third": {"300 K": [0.0045, 0.043, 0.29, null], "600 K": [0.0026, 0.026, 0.21, null], "900 K": [0.0024, 0.019, 0.17, null]}}, "undoped_seebeck_coefficient_microvolt_per_K": {"600 K": -235, "900 K": -188}, "undoped_seebeck_coefficient_with_scattering_by_density_of_states_microvolt_per_K": {"600 K": -551, "900 K": -404}, "undoped_seebeck_coefficient_by_axis_microvolt_per_K": {"best conducting": {"600 K": 74, "900 K": 52}, "second": {"600 K": -709, "900 K": -542}, "third": {"600 K": -164, "900 K": -72}}, "undoped_conductivity_over_relaxation_time_1e18_per_ohm_m_s": {"600 K": 0.00083, "900 K": 0.027}, "undoped_conductivity_over_relaxation_time_by_axis_1e18_per_ohm_m_s": {"best conducting": {"600 K": 0.0015, "900 K": 0.048}, "second": {"600 K": 0.00096, "900 K": 0.033}, "third": {"600 K": 6.2e-05, "900 K": 0.0015}}, "undoped_carriers_of_each_sign_per_cm3": {"600 K": 8300000000000000.0, "900 K": 3e+17}, "fermi_level_below_the_valence_band_top_eV": {"300 K": [-0.09, -0.02, 0.06, 0.28], "600 K": [-0.23, -0.11, 0.02, 0.28], "900 K": [-0.39, -0.22, -0.03, 0.28]}, "conductivity_mass_in_electron_masses": {"300 K": [0.63, 0.64, 0.71, 1.2], "600 K": [0.77, 0.78, 0.83, 1.3], "900 K": [0.9, 0.91, 0.95, 1.4]}, "seebeck_mass_in_electron_masses": {"300 K": [1.1, 1.1, 1.1, 0.46], "600 K": [1.0, 1.0, 1.0, 0.49], "900 K": [0.95, 0.95, 0.92, 0.54]}, "highest_power_factor_over_relaxation_time_1e10_W_per_m_K2_s": {"300 K": 7.0, "600 K": 14, "900 K": 18}, "doping_at_that_power_factor_per_cm3": {"300 K": 8e+19, "600 K": 1e+20, "900 K": 2e+20}, "seebeck_coefficient_at_that_power_factor_microvolt_per_K": {"300 K": 148, "600 K": 169, "900 K": 180}, "gap_of_these_bands_eV": 0.91}, "structure": {"cell": {"a": 8.281, "b": 4.116, "c": 9.317, "beta": 104.65}, "sites": [["Sr", "2e", 0.2045, 0.25, 0.2492], ["Y", "2e", 0.68, 0.25, 0.1683], ["Au", "2e", 0.1074, 0.25, 0.5814], ["Se", "2e", 0.0874, 0.25, 0.8617], ["Se", "2e", 0.566, 0.25, 0.85], ["Se", "2e", 0.7194, 0.25, 0.4808]], "relaxed_in": "r²SCAN+rVV10", "starting_structure": "a calculated one from the Open Quantum Materials Database"}, "ground_state": {"method": "r²SCAN+rVV10", "program": "dft", "energy_above_hull_meV_per_atom": 44, "magnetic_order": "none"}, "notes_on_the_results": {"notes": ["The bands are r²SCAN's, corrected by a fit to HSE06's own levels at 36 k-points. Near the edges the fit misses a point that is left out of it by about 2 meV, on average.", "The bands have a gap of 0.91 eV, against a gap of 0.40 eV in r²SCAN with spin–orbit coupling. HSE06 was made self-consistent on a thin k-mesh, which can widen a narrow gap by about 0.05 eV.", "Within 0.3 eV of their top, the valence bands have maxima at Γ (one valley).", "The sums count the calculated bands' states within 1.2 eV of the band edges, with BoltzTraP2's limit on the Fermi function's argument (fd._FD_XMAX) set to 60. For the second set, our script finds the mean squared velocity at each energy in bins of 0.005 meV, on up to eight randomly shifted k-meshes.", "BoltzTraP2 interpolated the bands from 768 k-points that symmetry leaves distinct, and misses further points near the edges by about 1 meV. The crystal's lattice planes lie up to 9.0 Å apart, so each k-point near a band edge was put on a line of 16 across the zone, at right angles to those planes. As a check, the sums were repeated with lines of half as many, and with a Fourier series that is smoother from one line to the next, each time with other random shifts. That changes the given tables of Seebeck coefficients and conductivities by 1% or less, with a coefficient's size taken as at least 86 μV/K and at most 500. The values along an axis are null wherever it conducts under 2% as well as the best, since the fit's errors of a few meV can exceed the bands' own dispersion along it.", "The undoped crystal's own electrons and holes change the coefficient by 10 μV/K or more up to 10¹⁸ per cm³ at 900 K, and the second set's often at heavier doping and lower temperature too. Those values hang on the gap, and on giving electrons and holes the same relaxation time.", "The undoped values hang on the gap, and the coefficient above all on the assumption that electrons and holes have the same relaxation time. At 600 K they hold only for a perfect crystal, since a real one's defects can outnumber so few carriers. At 300 K so few carriers cross the gap that they aren't given.", "The values without an axis are for grains of all orientations side by side. In so low a symmetry the axes are the conductivity's principal ones, which are found anew at each doping and temperature. It can conduct under 5% as well along the second and along the third as it does at best, so the coefficient there is of little use, and a few carriers of the other sign can set it.", "The remaining notes are on the crystal's structure and ground state.", "In r²SCAN+rVV10, a gap as narrow as this crystal's is often half the real one, or less."]}, "run_times": {"this_property": ["r²SCAN single point, 2 runs (12 atoms): 13 s (36 k-points) and 24 s (120 k-points) on 4 vCPUs (AMD EPYC).", "r²SCAN single point with band energies (12 atoms, 80 k-points, bands at 141 k-points): 21 s on 16 vCPUs (AMD EPYC).", "r²SCAN single point with band energies (12 atoms, 80 k-points, bands at 5 k-points): 22 s on 4 vCPUs (AMD EPYC).", "r²SCAN+SOC single point with band energies, 7 runs (12 atoms, 72 k-points): from 32 s (bands at 47 k-points) to 71 s (bands at 71 k-points) on 16 vCPUs, summing to 5.7 min.", "Gaussian-process model of a hybrid's correction to the bands, 3 runs: 1 s each on 4 vCPUs (AMD EPYC), summing to 3 s.", "HSE06+SOC single point with band energies, 3 runs (12 atoms, 12 k-points, light settings): from 73 s (bands at 9 k-points) to 2.6 min (bands at 12 k-points) on 32 vCPUs (Intel Xeon), summing to 6.0 min.", "r²SCAN+SOC single point with band energies, 6 runs (12 atoms, 72 k-points): from 1.7 min (bands at 83 k-points) to 2.6 min (bands at 84 k-points) on 16 vCPUs (Intel Xeon), summing to 12 min.", "BoltzTraP2, band interpolation and Boltzmann transport, 3 runs (12 atoms, 7 bands): from 6 s (397 irreducible k-points) to 12 s (768 irreducible k-points) on 4 vCPUs (AMD EPYC), summing to 25 s.", "BoltzTraP2, band interpolation and search for valleys (12 atoms, 7 bands, 273 irreducible k-points): 2 s on 4 vCPUs (AMD EPYC).", "Together these used 8.1 vCPU-hours."]}}